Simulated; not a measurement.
{"formula": "SrMnPtO6", "space_group": "P312", "property": "magnetocrystalline anisotropy and orbital moments", "method": {"name": "r²SCAN with spin–orbit coupling, by second variation with a local stand-in for r²SCAN's exchange–correlation kernel in the spins' response", "program": "dft", "known_error": "Our tests hardly cover such a crystal, and so don't give its error."}, "notes": ["Orbital moments are means over a site's atoms, within atomic spheres, in second variation, and positive where parallel to the atom's spin.", "With 4d and 5d ions we have set three insulators against measurements, whose sizes are uncertain by a factor of two or three. For SrRu₂O₆ and NaOsO₃ r²SCAN gave the measured easy axis, but a smaller size, by up to about five times, or fifteen with canting left out. For (NH₄)₂ReF₆, with rubidium standing in for its ammonium, it gave about twice the size that a powder's susceptibility suggests, and the other sign.", "The finest k-mesh has 600 points, with 136 empty bands and a smearing of 0.05 eV.", "The anisotropy is for 0 K, and includes the dipolar energy. We haven't tested the orbital moments against measurements.", "The remaining notes are on the crystal's structure and ground state.", "With spin–orbit coupling a gap in r²SCAN is usually too narrow, so it needn't be nearer the real one than the gap without.", "The magnetic orders were compared without spin–orbit coupling, which is strong on Pt, and can change which is lowest.", "r²SCAN can choose the wrong magnetic order, or give one to a crystal that really has none."], "caution": "Some of these results are doubtful; see the notes after them.", "values": {"anisotropy_constant_MJ_per_m3": -55.7, "anisotropy_energy_meV_per_magnetic_atom": -21, "easy_plane_at_right_angles_to": "c", "direction_is_clear_of_the_known_error": null, "orbital_moments_μB": {"spins along c": {"Mn": -0.042, "Pt": 0.045, "O": 0.012}, "spins along [1 −1 0]": {"Mn": -0.035, "Pt": 0.126, "O": 0.016}}}, "structure": {"cell": {"a": 5.086, "c": 5.348}, "sites": [["Sr", "1a", 0, 0, 0], ["Mn", "1d", "1/3", "2/3", 0.5], ["Pt", "1f", "2/3", "1/3", 0.5], ["O", "6l", 0.0113, 0.3863, 0.6979]], "relaxed_in": "r²SCAN", "starting_structure": "a calculated one from the Alexandria database"}, "ground_state": {"method": "r²SCAN", "program": "dft", "energy_above_hull_meV_per_atom": 74, "magnetic_order": "antiferromagnetic"}, "notes_on_the_results": {"notes": ["Its anisotropy is larger than any that has been measured without f electrons, so it is probably much too high.", "In the calculated order, spins are opposed in all of the Mn–Pt pairs at 2.94 Å. The real crystal's pattern can be another.", "These values may be far off, even in sign, since it is an insulator whose Pt has 3 of one spin's d orbitals, and 1 of the other's, over 80% full. In a 4d or 5d ion with four d electrons, spin–orbit coupling may really cancel the moment.", "Spin–orbit coupling is added to the collinear state by second variation. In r²SCAN the spin moments within atomic spheres are Mn ±2.29, Pt ±0.49, O ±0.14 μB. The magnetic atoms are taken to be those of Mn and Pt. Without spin–orbit coupling, and on a rough k-mesh, the gap is about 0.3 eV.", "The spins come out lying in the plane at right angles to c. Along c they cost 20.85 meV per magnetic atom more, so K = −55.75 MJ/m³, to within about 0.06 from the k-points and their smearing.", "In meV per magnetic atom, the energy along [1 −1 0] less that along c is made of −20.85 from spin–orbit coupling in second variation and +0.00 from the dipolar fields of every atom's moment, an anion's too (without a sample's shape). Half the change in each element's spin–orbit energy is Sr +0.00, Mn −0.04, Pt −24.65, O −0.08. That splits what two elements cause together equally between them, and would add up to the first part if second order were exact.", "The DFT code's own check of how the spins respond is poor here, so second variation may be far off a self-consistent result.", "The remaining notes are on the crystal's structure and ground state.", "Against the structure on which the magnetic orders were first compared, the lowest one's relaxation strains the crystal by up to 1.9% and shifts atoms by up to 0.08 Å.", "Without a U, the gap in r²SCAN of a compound with moments on an open d shell can be several times too narrow."]}, "run_times": {"this_property": ["r²SCAN single point with force-theorem magnetic anisotropy (18 atoms, 75 k-points, spin-polarised): 1.9 min on 4 vCPUs (AMD EPYC).", "r²SCAN single point with force-theorem magnetic anisotropy (18 atoms, 75 k-points, 600-point k-mesh for the non-self-consistent bands, spin-polarised): 4.1 min on 16 vCPUs (AMD EPYC).", "pymatgen, Ewald sums of magnetic dipoles: 1 s on 4 vCPUs (AMD EPYC).", "Together these used 74 vCPU-minutes."]}}